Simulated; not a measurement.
{"formula": "TiO2", "space_group": "C2/m", "property": "point defect", "of": {"defect": "Ga on Ti's site", "site": ["Ti", "4i", 0.1944, 0, 0.7827]}, "method": {"name": "HSE06 supercell at one k-point, with the atoms held where r²SCAN left them after a search in PBEsol, and corrected for its size", "program": "VASP 6.6.1, with our DFT code for the band gap and the permittivities, and pydefect 0.10.1 for the correction", "known_error": "Only two deep acceptors' levels were checked, which were 0.06 and 0.13 eV deeper than measured."}, "notes": ["Each charge's spin was chosen in PBEsol, at a k-point that splits degenerate levels, so a higher one may be the true one. Only the nearest neighbours are listed, so longer bonds may be left out.", "In such a compound of Ti, HSE06's gap may be too wide as well as too narrow, and the levels' depths err with it.", "The remaining notes are on the crystal's structure and ground state.", "In a wide-gap oxide of Ti, V, Nb, Ta, Mo or W, the gap in r²SCAN is typically 0 to 15% below the measured edge of absorption, by our tests."], "caution": "Some of these results are doubtful; see the notes after them.", "values": {"host_band_gap_eV": 4.38, "stable_charges": null, "transition_levels": [{"charges": "+1/0", "above_valence_band_eV": null, "below_conduction_band_eV": null}, {"charges": "0/-1", "above_valence_band_eV": 1.14, "below_conduction_band_eV": 3.24}]}, "structure": {"cell": {"a": 12.187, "b": 3.733, "c": 6.561, "beta": 107.01}, "sites": [["Ti", "4i", 0.1007, 0, 0.2097], ["Ti", "4i", 0.1944, 0, 0.7827], ["O", "4i", 0.0583, 0, 0.8705], ["O", "4i", 0.133, 0, 0.5036], ["O", "4i", 0.264, 0, 0.1531], ["O", "4i", 0.3615, 0, 0.7942]], "relaxed_in": "r²SCAN", "starting_structure": "a calculated one from the Materials Project"}, "ground_state": {"method": "r²SCAN", "program": "our DFT code", "energy_above_hull_meV_per_atom": 0, "magnetic_order": "none"}, "notes_on_the_results": {"notes": ["Charges from +1 to −1 were calculated, in a supercell of 96 atoms whose images lie 9.9 Å apart. There, at one mean-value k-point, away from Γ, VASP relaxed eight defect structures with PBEsol, and then, with r²SCAN, the best at each charge that the defect held. A relaxation stops, often at its first step in the second functional, once it is predicted to gain under 4 meV more in the first or 8 meV in the second, and that gain is counted. One that runs out of steps may have up to 50 meV left. The size correction (after Kumagai and Oba) uses a static permittivity of 26 to 32 by axis. Of two sites it is on the one that is lowest at a charge of −1, by 0.08 eV in PBEsol. Its other charges were started only there, and on another site its levels may differ.", "VASP then ran HSE06 on three of the defect's structures and on the perfect cell, with the atoms held. Those are the states that were stable in r²SCAN or might become so, and the hybrid hasn't tested any other charge. The valence-band top is the perfect cell's highest level, moved by r²SCAN's step from its k-point to the true top, and the gap of 4.4 eV is HSE06's by our DFT code.", "The study in r²SCAN has these doubts. At a charge of +1, but for the move of the valence-band top to HSE06's, holes are bound hardly more deeply than in the perfect crystal, if at all, and may lie on the host. So that charge isn't counted. Whether a charge more positive than 0 is stable isn't known, since that turns on an energy that this method can't give. The hybrid ran only on its structures, so a level beside a charge of +1 isn't settled here either.", "As the Fermi level rises through the gap, the defect's charge seems to go from +1 to 0, then −1. (+1/0) isn't settled, and came out 0.84 eV above the valence-band top and 3.54 eV below the conduction-band bottom. (0/−1) lies 1.14 eV above the valence-band top and 3.24 eV below the conduction-band bottom.", "Counting from the valence-band top, the study from r²SCAN's energies, in the same gap, has (+1/0) at 0.80 eV; (0/−1) at 1.09 eV. Not all of that study's levels are settled.", "At a charge of −1, it has 5 O at 1.85 to 2.03 Å, where Ti had 5 O at 1.76 to 2.02 Å. At a charge of 0, with one unpaired electron and 71% of the atoms' spin on one O, it has 6 O at 1.89 to 2.17 Å, where Ti had 6 O at 1.76 to 2.33 Å. At a charge of +1, with two unpaired electrons and 71% of the atoms' spin on two O, it has 6 O at 1.87 to 2.13 Å, where Ti had 6 O at 1.76 to 2.33 Å.", "At a charge of −1, HSE06 leaves a force of 0.9 eV/Å, net of any in the perfect cell, on an atom, so that state might gain up to some tenths of an eV by relaxing.", "Another form of this crystal is 2 meV per atom lower, so this one may be unstable to a distortion that this supercell can't hold."]}, "run_times": {"this_property": ["Our DFT code, r²SCAN single point (12 atoms, 72 k-points): 7 s on 4 vCPUs (AMD EPYC).", "Our DFT code, HSE06 single point with band energies (12 atoms, 36 k-points, bands at 6 k-points): 52 s on 16 vCPUs (AMD EPYC).", "Our DFT code, r²SCAN single point with band energies (12 atoms, 135 k-points, bands at 4 k-points): 7 s on 4 vCPUs (AMD EPYC).", "Our DFT code, r²SCAN DFPT Γ-point phonons, permittivity and Born charges with their ground state (12 atoms, 72 k-points, further k-points of its own for the field's response): 17 s on 16 vCPUs (AMD EPYC).", "pydefect, finite-size charge corrections, 10 runs: 2 to 4 s each on 4 vCPUs (Intel Xeon), summing to 25 s.", "Its runs, timed or not, include those on the perfect crystal, and the semilocal search for the defect's structures."]}}